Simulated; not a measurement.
{"formula": "Ti6As2O", "space_group": "C2/m", "property": "relaxed structure and formation energy", "method": {"name": "r²SCAN", "program": "dft", "known_error": "On compounds other than oxides and halides in our tests, it missed measured formation enthalpies by 0.06 eV per atom and volumes by 1.6% on average. Its competing phases and elements may have used any of our builds. Put on one zero, their energies agreed within 0.13 meV per atom in nine of ten, but about one magnetic run in fifty ended in another state."}, "notes": ["A learned potential took the relaxation's first steps, and DFT finished it. No distortion of lower symmetry was looked for, except any that an order of spins or orbitals brings, so the crystal may be unstable against one.", "The hull is built from a list of measured and predicted phases of these elements, in the same method. Most of those were relaxed by a learned potential and then loosely by DFT, which in a few left the potential's cell as it was.", "In our tests the cohesive energies of 22 transition metals missed by 0.4 eV per atom on average, and a compound carries its elements' errors in proportion.", "The states at the Fermi level are averaged over about 0.1 eV.", "A label such as Ti1 counts that element's sites, in the structure's order.", "The formation energy is relative to ω-Ti (lower in r²SCAN than its usual form), black As (not its usual form) and O₂ molecules.", "Our list of phases has no other structure of this formula, so none was compared."], "structure": {"cell": {"a": 9.959, "b": 3.349, "c": 7.869, "beta": 91.2}, "sites": [["Ti", "4i", 0.0503, 0, 0.7407], ["Ti", "4i", 0.3642, 0, 0.5523], ["Ti", "4i", 0.3685, 0, 0.9584], ["As", "4i", 0.2462, 0, 0.2505], ["O", "2a", 0, 0, 0]], "relaxed_in": "r²SCAN", "before_relaxation": {"source": "a calculated one, made by putting other elements into a structure from the Materials Project or the Crystallography Open Database and relaxing it with the learned potential PET-OMat", "space_group": "C2/m", "cell": {"a": 10.013, "b": 3.37, "c": 7.878, "beta": 90.49}, "sites": [["Ti", "4i", 0.0488, 0, 0.7385], ["Ti", "4i", 0.3645, 0, 0.5507], ["Ti", "4i", 0.3696, 0, 0.9546], ["As", "4i", 0.2473, 0, 0.2507], ["O", "2a", 0, 0, 0]]}}, "values": {"formation_energy_eV_per_atom": -1.245, "energy_above_hull_meV_per_atom": 42, "cohesive_energy_eV_per_atom": 5.32, "band_gap_eV": 0.0, "states_at_fermi_level_per_eV_per_atom": 0.64, "unenhanced_sommerfeld_coefficient_mJ_per_K2_per_mol_of_atoms": 1.5, "density_g_per_cm3": 5.73, "volume_Å3_per_atom": 14.58, "magnetic_order": "none", "dimensions_of_bonding": 3, "is_polar": false, "nearest_neighbours_Å": {"Ti–O": 2.11, "Ti–As": 2.55}, "neighbours": {"Ti1": "1 O at 2.11 Å, 3 As (2 at 2.63 and 1 at 2.96 Å) and 12 Ti at 2.89 to 3.57 Å", "Ti2": "3 As (2 at 2.55 and 1 at 2.63 Å) and 11 Ti at 2.84 to 3.49 Å", "Ti3": "2 O at 2.15 Å (103° apart), 3 As (2 at 2.59 and 1 at 2.62 Å) and 10 Ti at 2.69 to 3.35 Å", "As": "9 Ti (8 at 2.55 to 2.63 and 1 at 2.96 Å)", "O": "6 Ti (2 at 2.11 and 4 at 2.15 Å) [OTi₆ octahedron, angles 77 to 103°]"}, "lowest_mixture_of_other_formulas": [{"formula": "Ti2As", "space_group": "Pnma", "share_of_atoms": 0.667, "formation_energy_eV_per_atom": -0.938, "structure_is_from": "OQMD"}, {"formula": "Ti2O", "space_group": "Pnnm", "share_of_atoms": 0.333, "formation_energy_eV_per_atom": -1.986, "structure_is_by_analogy": true}], "energy_above_that_mixture_meV_per_atom": 42}, "notes_on_the_results": {"notes": ["Through its 3 As and 1 O, Ti1 shares edges with 6 Ti, and corners with 17 Ti (Ti–As/O–Ti 63 to 180°). Through its 3 As, Ti2 shares edges with 4 Ti, and corners with 16 Ti (Ti–As–Ti 63 to 139°). Through its 3 As and 2 O, Ti3 shares edges with 11 Ti, and corners with 12 Ti (Ti–O/As–Ti 120 to 180°).", "No lower state came from starting with parallel or opposed spins."]}, "run_times": {"relaxation_and_ground_state": ["The learned potential PET-MAD, first guess at the structure, which DFT may not use (9 atoms): 15 s on 4 vCPUs (AMD EPYC).", "r²SCAN single point, 3 runs (9 atoms): from 13 s (324 k-points, light settings) to 24 s (80 k-points, spin-polarised) on 4 vCPUs (AMD EPYC), summing to 51 s.", "r²SCAN single point, 9 runs: from 8 s (9 atoms, 288 k-points, spin-polarised, light settings) to 27 s (18 atoms, 144 k-points, spin-polarised, light settings) on 16 vCPUs (AMD EPYC), summing to 2.5 min.", "r²SCAN relaxation (9 atoms, 288 k-points, 6 steps): 13 s on 16 vCPUs (AMD EPYC).", "r²SCAN single point with band energies (9 atoms, 400 k-points, bands at 451 k-points): 14 s on 16 vCPUs (AMD EPYC).", "Together these used 52 vCPU-minutes."]}}